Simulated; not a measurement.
{"formula": "HfCu8In3", "space_group": "R3m", "property": "orbital make-up of the electronic states", "method": {"name": "r²SCAN, with Löwdin's projections of the states", "program": "our DFT code", "known_error": "In our tests on 61 crystals, our DFT code and VASP agreed within 0.05 eV on a centre and 1 point on a share nine times in ten, but another choice of orbitals often changes a share by 10 to 60% of itself, and typically moves a centre by 0.1 eV, or by 0.3 for an early metal's d and 0.7 for a metal's p."}, "notes": ["Our DFT code projects the states on free atoms' orbitals, made orthogonal by Löwdin's method, and our own script averages over energy, so counts and shares are approximate.", "A shell's centre is the mean energy of the middle 80% of its filled states, over all its element's atoms, and its marks are the means around their 10% and 90% points. Its count includes its share of the bonds, so a formally empty shell has one too.", "Energies are from the Fermi level, and states are counted down to −12 eV, or −17 for Hf 5d, In 5s and In 5p. A shell may have gaps between its marks, so its centre is a mean and needn't be a level. Weight in a distant band can pull a mark far out, and the centre too.", "Densities of states are of both spins, and are converged to about 5%, except beside narrow peaks and in dips. Those at the Fermi level are averaged over about 0.1 eV, so beside a steep edge they take in its tail.", "The rest of the states lies in shells that aren't named, such as most elements' outer s, or in no orbital, as between the atoms. Most metals' empty p shells aren't projected on, so their neighbours' counts and shares take in part of that weight.", "These states are calculated without spin–orbit coupling, which would split Hf 5d and In 5p."], "values": {"filled_shells": {"Hf 5d": {"electrons_per_atom": 3.2, "centre_eV": -3.07, "lower_mark_eV": -6.2, "upper_mark_eV": -0.7}, "Cu 3d": {"electrons_per_atom": 9.7, "centre_eV": -3.46, "lower_mark_eV": -4.7, "upper_mark_eV": -2.3}, "In 5s": {"electrons_per_atom": 1.2, "centre_eV": -6.35, "lower_mark_eV": -9.6, "upper_mark_eV": -1.6}, "In 5p": {"electrons_per_atom": 2.6, "centre_eV": -4.0, "lower_mark_eV": -7.8, "upper_mark_eV": -0.8}}, "states_at_the_fermi_level_per_eV_per_atom": 0.24, "mean_states_per_eV_per_atom_in_ranges_from_the_fermi_level": {"−1.5 to 0 eV": 0.37, "−0.3 to 0 eV": 0.19, "0 to 0.3 eV": 0.28, "0 to 1.5 eV": 0.44}, "shares_at_the_fermi_level_percent": {"Hf 5d": 26, "In 5p": 25, "Cu 3d": 19, "In 5s": 8, "the rest": 23}, "states_at_the_fermi_level_per_eV_per_atom_of_its_element": {"Hf 5d": 0.73, "Cu 3d": 0.067, "In 5s": 0.074, "In 5p": 0.24}}, "structure": {"cell": {"a": 4.967, "c": 24.442}, "sites": [["Hf", "3a", 0, 0, 0], ["Cu", "3a", 0, 0, 0.1874], ["Cu", "3a", 0, 0, 0.6872], ["Cu", "9b", 0.1664, 0.8336, 0.2713], ["Cu", "9b", 0.1672, 0.8328, 0.7702], ["In", "3a", 0, 0, 0.3748], ["In", "3a", 0, 0, 0.4995], ["In", "3a", 0, 0, 0.8758]], "relaxed_in": "r²SCAN", "starting_structure": "a calculated one from the Alexandria database"}, "ground_state": {"method": "r²SCAN", "program": "our DFT code", "energy_above_hull_meV_per_atom": 0, "magnetic_order": "none"}, "notes_on_the_results": {"notes": ["Within 1.5 eV of the Fermi level the density of states, per eV and atom and averaged over about 0.1 eV, is highest (0.62) at −0.95 eV. Within 1.5 eV of the Fermi level it is lowest (0.17) at −0.20 eV."]}, "run_times": {"this_property": ["Our DFT code, r²SCAN single point with density of states (12 atoms, 9×9×9 k-mesh, 16×16×16 k-mesh for the density of states): 99 s on 16 vCPUs (AMD EPYC)."]}}